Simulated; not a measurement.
{"formula": "Sr2Bi2O5", "space_group": "Pnma", "property": "the gap and the moments in a hybrid functional", "method": {"name": "a hybrid functional, starting from the crystal as relaxed in r²SCAN", "program": "dft", "settings": {"hybrid": "PBE0"}, "run_in": "PBE0", "as_run": ["The DFT code calculated the crystal as relaxed in r²SCAN, with no atom moved, in PBE0, which has 25% exact exchange at every range, with the rest of exchange and correlation from PBE."], "in_general": "Bands and any moments are made self-consistent in the hybrid from the ground state's magnetic order, with atoms held and without spin–orbit coupling. The less a crystal screens, the more exact exchange it needs. In our tests against 125 nonmagnetic solids' measured gaps, HSE06 was mostly nearer where PBE0 gave under 5 eV, which averaged 0.5 too wide. PBE0 was nearer above. Beyond 6.5 eV both fell short. The DFT code gives the levels and the moments, and our own scripts find the band edges among them.", "caveats": ["Spin–orbit coupling, which is left out, may narrow this gap. In our tests on 266 insulators with bismuth, pooled over methods from PBE and r²SCAN to hybrids and G₀W₀, it took 0.45 eV off the gap in the median, and up to 1.7.", "It has also been described in Cmcm. This is the ordered structure in its subgroup Pnma."]}, "notes": ["The DFT code calculated the crystal as relaxed in r²SCAN, with no atom moved, in PBE0, which has 25% exact exchange at every range, with the rest of exchange and correlation from PBE."], "structure": {"cell": {"a": 14.389, "b": 6.184, "c": 7.671}, "sites": [["Sr", "4c", 0.0533, 0.25, 0.1233], ["Sr", "4c", 0.0661, 0.25, 0.6267], ["Bi", "4c", 0.3089, 0.25, 0.3691], ["Bi", "4c", 0.3162, 0.25, 0.8837], ["O", "4c", 0.2582, 0.25, 0.6283], ["O", "8d", 0.0863, 0.5102, 0.3674], ["O", "8d", 0.0928, 0.511, 0.8821]], "relaxed_in": "r²SCAN", "starting_structure": "a calculated one from the Materials Project"}, "values": {"band_gap_by_PBE0_in_eV": 3.89}, "notes_on_the_results": {"notes": ["Band gap (PBE0): 3.89 eV, indirect, from Γ to a point near k = (0, 0.27, 0). At their nearest, the two edges' k-points lie 0.28 Å⁻¹ apart. The least direct gap is 3.96 eV, at a point near k = (0, 0.2, 0). Spin–orbit coupling, which is left out, may narrow this gap. In our tests on 266 insulators with bismuth, pooled over methods from PBE and r²SCAN to hybrids and G₀W₀, it took 0.45 eV off the gap in the median, and up to 1.7. r²SCAN's own gap is 2.67 eV, and its least direct gap is 2.72 eV. Here k is in the reciprocal axes of the conventional cell."]}, "run_times": {"this_calculation": ["PBE0 single point with band energies (36 atoms, 18 k-points, bands at 7 k-points): 48 s on 32 vCPUs (AMD EPYC)."]}}